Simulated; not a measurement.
{"material": "amorphous Ga₁₈As₆Te₇₆", "nominal_atomic_percent": {"As": 6.0, "Ga": 18.0, "Te": 76.0}, "how_its_cells_were_made": "A learned potential (a NEP) cooled 6 melts of about 100 atoms (starting temperature 1200 K) at 0.7 K/ps, under 0.3 GPa, and another, PET-MAD, annealed them. VASP, in r²SCAN+rVV10 without spin, then relaxed each glass's atoms and volume at 0 K. The melts were cooled under a load, which was chosen to bring six trial glasses near their measured densities. So fast a quench leaves more disorder than a real glass has, and the composition may really crystallise or unmix.", "cell": "Number 3 of 6. One cell's values scatter about the glass's.", "atoms_in_the_cell": {"As": 6, "Ga": 18, "Te": 76}, "structure": {"method": "A learned potential's quench, last relaxed in r²SCAN+rVV10 by our DFT code.", "cubic_cell_side_angstrom": 15.101, "positions_angstrom": {"As": [[5.39, 10.97, 9.7], [4.19, 0.2, 11.44], [8.76, 1.14, 5.09], [14.69, 6.89, 9.41], [2.08, 0.75, 10.2], [5.22, 13.55, 4.5]], "Ga": [[11.33, 8.11, 10.83], [6.32, 10.79, 1.08], [8.15, 4.8, 13.39], [12.24, 9.95, 13.87], [0.77, 11.4, 13.59], [5.3, 2.07, 3.35], [1.75, 3.12, 2.68], [14.3, 11.42, 1.74], [10.37, 4.61, 9.98], [3.51, 3.93, 6.21], [13.61, 1.72, 0.96], [14.89, 9.01, 5.67], [1.8, 1.95, 14.0], [12.14, 11.64, 4.93], [2.57, 7.53, 7.57], [8.52, 12.45, 6.2], [2.72, 11.3, 6.45], [7.4, 2.61, 10.33]], "Te": [[2.69, 6.15, 12.27], [2.74, 12.13, 12.08], [9.27, 5.18, 5.58], [9.29, 7.02, 9.55], [9.24, 2.94, 8.41], [3.05, 5.12, 3.89], [7.5, 0.59, 2.77], [0.17, 6.55, 6.82], [5.18, 2.0, 5.95], [12.68, 11.97, 10.88], [8.77, 1.33, 12.2], [5.38, 1.32, 9.38], [3.16, 1.01, 2.29], [5.86, 8.66, 2.47], [4.23, 8.06, 11.05], [12.8, 1.29, 8.03], [4.33, 5.66, 8.07], [7.9, 8.53, 12.04], [13.09, 4.81, 10.09], [1.46, 8.78, 3.72], [7.55, 12.41, 10.26], [1.97, 0.48, 6.41], [14.43, 2.3, 3.51], [10.42, 10.34, 11.9], [6.52, 4.82, 11.41], [14.51, 14.46, 7.15], [4.47, 6.15, 14.49], [14.61, 9.15, 13.17], [10.66, 14.2, 11.11], [0.86, 13.51, 10.47], [13.75, 8.8, 1.99], [11.21, 0.92, 0.48], [10.98, 15.09, 4.44], [4.34, 12.7, 7.99], [8.83, 10.88, 0.41], [13.75, 4.15, 15.05], [0.35, 10.88, 7.41], [8.57, 13.4, 14.48], [12.44, 8.97, 4.52], [4.88, 10.45, 13.97], [10.02, 3.33, 1.53], [12.93, 8.76, 8.86], [1.25, 3.05, 7.3], [0.64, 2.42, 11.65], [7.88, 9.27, 4.27], [2.66, 12.95, 4.42], [3.59, 8.91, 5.57], [1.38, 4.28, 0.22], [5.57, 4.54, 2.46], [6.51, 9.22, 8.13], [9.46, 10.7, 7.86], [14.08, 13.4, 13.03], [3.26, 8.57, 0.15], [11.26, 7.79, 0.08], [4.33, 1.6, 13.64], [14.09, 12.91, 3.82], [11.45, 3.42, 5.54], [2.13, 9.2, 9.53], [10.42, 3.64, 12.53], [9.82, 12.59, 3.86], [1.64, 11.58, 0.91], [11.87, 12.15, 7.45], [8.44, 7.28, 14.43], [12.55, 4.59, 3.22], [6.21, 11.23, 5.65], [11.03, 7.02, 7.17], [2.43, 4.26, 9.88], [9.82, 6.25, 3.08], [6.45, 13.39, 12.69], [7.91, 14.77, 7.07], [7.48, 3.24, 0.3], [12.35, 12.26, 0.07], [12.37, 6.34, 12.5], [12.71, 0.89, 10.76], [5.74, 13.32, 1.91], [0.41, 0.08, 0.17]]}}, "density": {"method": "The volume that VASP's r²SCAN+rVV10 gave after the learned potential's quench.", "known_error": "It was about 4% under the measured density in 32 chalcogenide glasses and films.", "g_per_cm3": 5.5}, "thermal_conductivity": {"method": "Calculated by the harmonic theory of Allen and Feldman, in r²SCAN+rVV10 without spin, by our plane-wave PAW DFT code. That relaxed the cell's atoms again at its volume, to 0.003 eV/Å, and found its force constants by perturbation theory, at 420 eV and Γ. They were interpolated to 4×4×4 wavevectors. The long-ranged forces of the Born charges are left out in this cell, where the filled and empty levels at that k-point, which may be a defect's, lie within 0.5 eV, and the levels there are smeared by 0.05 eV. A mode's diffusivity sums its couplings to the others by the heat flux, and we gave that sum's delta function a Gaussian's standard deviation of 0.29 meV, which is four spacings of the lower half of the modes. The modes have Bose–Einstein statistics, and the structure is frozen at every temperature. Anharmonicity, the long free paths of sound waves, any electrons' heat and a film's interfaces are left out.", "known_error": "It usually reads low, and it failed its check on changes. For about 35 chalcogenide glasses and films at room temperature, it gave a median of about 0.75 of the measured value, and 0.6 to 1.15 for eight in ten. Most bulk selenides read about 0.7, as did Ge₂Sb₂Te₅, the best-measured film, while one laboratory's films and two Te-rich glasses mostly read high. It followed the changes among bulk Ge–Ga–Se glasses, but among like tellurides it did worse than assuming none. Other temperatures are unchecked, and many such glasses soften or crystallise below 600 K.", "cautions": ["Some of these results are doubtful; see the notes after them."], "at_300_k_w_per_m_k": 0.123, "along_x_y_and_z_at_300_k_w_per_m_k": [0.121, 0.118, 0.131], "by_temperature_w_per_m_k": {"100 K": 0.117, "150 K": 0.121, "200 K": 0.122, "250 K": 0.123, "300 K": 0.123, "400 K": 0.124, "500 K": 0.124, "600 K": 0.124}, "notes_on_the_results": {"cautions": ["In this cell, some interpolated modes away from Γ are imaginary, and are left out."]}}, "run_times": ["r²SCAN+rVV10 relaxation, perturbation theory and Allen–Feldman sums in our DFT code (100 atoms): 4,635 s on 16 vCPUs (AMD EPYC)."]}